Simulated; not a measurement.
{"property": "adsorption energy", "adsorbate": "AlMeCl2", "adsorbate_name": "dichloro(methyl)aluminium", "adsorbate_formula": "CH3AlCl2", "surface": "Ir(111), with a quarter layer of O in fcc hollows (2×2)", "series": ["Adsorption of the methylaluminium chlorides on Ir(111), with a quarter layer of O in fcc hollows (2×2), changing the number of Cl", "Adsorption of compounds of Al on Ir(111), with a quarter layer of O in fcc hollows (2×2), changing the ligands"], "definition": "The energy of the slab with one adsorbate, less those of the relaxed clean slab and the free adsorbate, so that a negative one means binding. It has no zero-point, thermal or spin–orbit term.", "method": "Plane-wave PAW DFT, with a dipole correction and Gaussian smearing of 0.2 eV, extrapolated to none. r²SCAN+rVV10 relaxed the slabs at a cutoff of 570 eV with a shifted 2×2 mesh, and their energies are single points with a shifted 3×3 mesh. rev-vdW-DF2 and vdW-DF2 each relaxed the lowest structure and its references again, with no search of its own (so a looser form may be lower in it) and with the slab scaled to its own lattice, at 510 eV (570 for vdW-DF2). The free adsorbate is in a box, at Γ with 0.01 eV of smearing. The DFT code's cutoffs are the middle of a smooth edge, and its single points have its search for lower electronic states. The slab's runs have no spin.", "slab": "The slab was cut from the bulk crystal, with 4 atomic layers. The lowest 2 are held at the bulk's places. Its cell has 64 Ir and 4 O, and one adsorbate on one side, which is 0.98 per nm².", "search": "The learned potential PET-MAD with D3 and another learned potential proposed poses from 240 starts and 48 further moves. DFT took a few steps in 13 trials, and went on to relax 6. The search was for the whole molecule, and didn't look for its reactions, whose products may lie much lower. Starts were put in contact, so a barrier may lie between the gas and a structure here.", "known_errors": "This sort of face wasn't checked against measurements. On others r²SCAN+rVV10 mostly bound small adsorbates too strongly, with mean errors of 23% for atoms, radicals and CO on bare metals, 31% for other molecules there and 41% on bare conducting compounds. Against the RPA on its own structures, on Cu, Ru, Mo and TiN, r²SCAN+rVV10 bound molecules more strongly by 0.42 eV on average (44%, in 38 cases), and atoms and radicals by 0.45 eV (12%, in 17). rev-vdW-DF2 did so by 21% and 13%. In 70 random cases, two searches that were at least as thorough as this one differed by over 0.05 eV in five (by up to 1.2 eV, or about 50%), and in a sixth only one of them found a minimum with the molecule whole. So a lower structure is missed in a few per cent or more. In 25 cases, 1.3 to 2 times the area moved the energy by 0.02 eV on average (1%), and 0.19 at most. On ten metallic faces two more held layers moved CO's and O's energies by 0.06 eV on average (2%), and by 0.13 at most. ", "notes": ["The energies count from a single molecule, but its vapour can be largely dimers or larger clusters, from which it would bind less strongly."], "adsorption_energy_eV": {"r²SCAN+rVV10": -2.25, "rev-vdW-DF2": -1.93, "vdW-DF2": -1.57}, "agreement": "The 3 functionals agree on the sign. They span 0.68 eV, or 30% of r²SCAN+rVV10's value.", "lower_product_from_another_start": {"about": "So in r²SCAN+rVV10 the whole adsorbate is at best metastable. The barrier to this wasn't calculated and may be high, and other products may lie lower.", "binding": "It is split into AlCl2 (bonded to the surface's Ir and O) and CH3 (bonded to the surface's O). Within the adsorbate 1 Al–C bond opened. Within the slab 2 Ir–O bonds opened.", "energy_from_the_same_zero_eV": {"r²SCAN+rVV10": -3.23, "rev-vdW-DF2": -2.89, "vdW-DF2": -2.05}}, "log10_of_the_desorption_rate_per_s": {"about": "Only an estimate, which takes the binding energy for the barrier. Its prefactor of 1e16 per second is assumed, and could be off by two or three powers of ten. Each 0.1 eV of error in the energy is about another, and r²SCAN+rVV10 mostly binds too strongly, so the true rate is probably higher, and may lie outside the range. A reaction may come first.", "150 °C": {"r²SCAN+rVV10": -11, "range_over_the_functionals": [-11, -3]}, "300 °C": {"r²SCAN+rVV10": -4, "range_over_the_functionals": [-4, 2]}}, "in_r²SCAN+rVV10": {"geometry": {"about": "A bond here is a distance within 0.4 Å of the sum of two covalent radii, or 0.3 Å with H.", "binding": "Its Al is bonded to 1 O of the surface; 1 of its Cl is bonded to 1 Ir of the surface.", "bonds_to_the_surface": {"adsorbate Al (which had bonds to 1 C and 2 Cl) to surface O (which had bonds to 3 Ir)": {"ang": [1.81], "bond_index_ICOBI": [0.51]}, "adsorbate Cl (which had bonds to 1 Al) to surface Ir": {"ang": [2.43], "bond_index_ICOBI": [0.33]}}, "height_of_its_lowest_Cl_over_the_outermost_O_ang": 1.2, "its_most_changed_bonds_free_and_adsorbed_ang": {"Al–Cl": [[2.087, 2.302], [2.087, 2.125]], "Al–C": [[1.923, 1.928]], "C–H": [[1.09, 1.094], [1.093, 1.092], [1.092, 1.093]]}, "angles_free_and_adsorbed_deg": {"at its bonded Al": [[116.7, 121.2, 122.1], [107.1, 109.0, 123.2]]}, "largest_move_in_the_slab_but_for_H_ang": {"O": 0.14}, "shortest_distance_to_its_periodic_images_ang": 6.39}, "parts_of_the_energy_eV": {"straining_the_slab": 0.29, "straining_the_adsorbate": 0.75, "between_its_periodic_images_without_the_slab": -0.02, "joining_the_two_in_those_shapes": -3.27}, "rVV10's_term_within_the_whole_eV": -0.51, "bader_charges_e": {"net_on_the_adsorbate's_atoms": 0.27, "at_its_closest_bonds_before_and_after": {"adsorbate Al (which had bonds to 1 C and 2 Cl)": [2.39, 2.45], "surface O (which had bonds to 3 Ir)": [-0.83, -1.19], "adsorbate Cl (which had bonds to 1 Al)": [-0.83, -0.63], "surface Ir": [-0.06, 0.08]}}, "dipole_of_the_free_adsorbate_debye": 2.0, "work_function_clean_and_covered_eV": [5.76, 5.89], "d_band_centre_of_the_clean_site_from_the_fermi_level_eV": {"Ir": -2.27}, "other_relaxed_structures": [{"binding": "Its Al is bonded to 1 O of the surface; 2 of its Cl are each bonded to 1 Ir of the surface.", "closest_bonds": ["adsorbate Al (which had bonds to 1 C and 2 Cl) to surface O (which had bonds to 3 Ir), 1.76 Å", "adsorbate Cl (which had bonds to 1 Al) to surface Ir, 2.56 Å"], "energy_from_the_same_zero_eV": -2.12}, {"binding": "Its Al is bonded to 1 O of the surface; its C is bonded to 1 Ir of the surface.", "closest_bonds": ["adsorbate Al (which had bonds to 1 C and 2 Cl) to surface O (which had bonds to 3 Ir), 1.75 Å", "adsorbate C (which had bonds to 1 Al and 3 H) to surface Ir, 2.10 Å"], "energy_from_the_same_zero_eV": -2.05}], "structure": {"about": "In Å, from the slab's nearest atom, with z along the outward normal.", "cell_ang": [[10.844, 0.0, 0.0], [-5.422, 9.391, 0.0], [0.0, 0.0, 29.0]], "adsorbate": ["Al -0.71 -0.19 1.66", "C 0.43 -1.22 2.83", "H -0.06 -1.44 3.78", "H 1.35 -0.69 3.06", "H 0.70 -2.18 2.37", "Cl -1.39 1.77 2.14", "Cl -2.55 -1.44 1.11"], "nearest_atoms_of_the_slab": ["O 0.00 0.00 0.00", "Ir -2.65 -1.52 -1.32", "Ir -1.36 0.86 -1.39", "O -5.38 0.04 -0.12", "Ir 0.06 -1.60 -1.38", "O -2.68 -4.66 -0.11", "Ir -3.99 0.87 -1.33", "Ir -1.26 -3.87 -1.33", "Ir -5.40 -1.60 -1.32", "Ir -4.09 -3.85 -1.32", "Ir 1.44 0.85 -1.36"]}}, "as_the_other_functionals_relaxed_it": {"rev-vdW-DF2": {"lattice_longer_by_percent": 0.6, "bond_from_its_Al_to_O_ang": 1.83}, "vdW-DF2": {"lattice_longer_by_percent": 4.0, "bond_from_its_Al_to_O_ang": 1.85}}, "orbital_levels_from_the_vacuum_eV": {"about": "An empty level within 1.2 eV of the vacuum is left out.", "r²SCAN+rVV10": {"free_adsorbate": {"highest_filled": -7.84, "lowest_empty": -1.33}}}, "runs_below": "They are those on the slab with its adsorbate, and any that ran out of memory. The references' had like inputs, and are left out with their warnings. The first steps were stopped after six on purpose, which the DFT code can call a failure.", "run_times": ["relaxations with a learned potential, and not DFT (75 atoms): 25 s on one shared H100.", "search for poses with the learned potential PET-MAD-S 1.6.0 and D3 (75 atoms): 1,304 s on 16 vCPUs (AMD EPYC).", "r²SCAN+rVV10 first steps from several poses in the DFT code, 4 runs (75 atoms): 484 to 1,531 s each on 8 vCPUs (AMD EPYC).", "r²SCAN+rVV10 relaxation, 6 runs (75 atoms): 71 to 569 s each on 8 vCPUs (AMD EPYC, Intel Xeon).", "r²SCAN+rVV10 single point, 4 runs (75 atoms): 425 to 1,274 s each on 8 vCPUs (AMD EPYC, Intel Xeon).", "rev-vdW-DF2 relaxation, 2 runs (75 atoms): 442 to 894 s each on 8 vCPUs (Intel Xeon).", "rev-vdW-DF2 single point, 2 runs (75 atoms): 131 to 164 s each on 8 vCPUs (AMD EPYC).", "vdW-DF2 relaxation, 2 runs (75 atoms): 351 to 631 s each on 8 vCPUs (AMD EPYC).", "vdW-DF2 single point, 2 runs (75 atoms): 65 to 167 s each on 16 vCPUs (AMD EPYC, Intel Xeon)."]}